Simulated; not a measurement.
{"formula": "Sb3AsS6", "space_group": "Pmc2_1", "property": "second-order optical susceptibility", "method": {"name": "r²SCAN perturbation theory to third order, for the electrons at low frequency with the ions held, on the structure from r²SCAN+rVV10", "program": "The DFT code, with our own scripts for the figures over directions", "known_error": "In our tests on CdTe, ZnGeP₂, GaAs and ZnO, whose gaps in r²SCAN are under 1.5 eV, the largest entries were 1.2, 1.2, 1.35 and 3.2 times those measured with infrared light (ZnO's by Zu et al., arXiv:2304.14532), and a smaller entry was far rougher."}, "notes": ["The response has local fields but no excitons, and keeps r²SCAN's own gap, which is about 1.1 eV on its k-mesh, though a mesh can miss the band edges.", "d is half of χ⁽²⁾, in Voigt's notation with x, y and z along a, b and c. Symmetry, and Kleinman's at low frequency, gives the entries that aren't listed, and all change sign in the inverted crystal.", "A powder's d is Kurtz and Perry's root mean square over orientations, which ignores phase matching. The largest d is a size, without its sign.", "Miller's ratio is the powder's d over the cube of the mean linear susceptibility.", "The values leave out spin–orbit coupling.", "The remaining notes are on the crystal's structure and ground state.", "Without spin–orbit coupling, a narrow gap in r²SCAN+rVV10 of a compound of Sb, Te, Hg or Tl can be too wide as well as too narrow."], "caution": "Some of these results are doubtful; see the notes after them.", "structure": {"cell": {"a": 3.765, "b": 11.055, "c": 11.539}, "sites": [["Sb", "2a", 0, 0.083, 0], ["Sb", "2a", 0, 0.2863, 0.32], ["Sb", "2b", 0.5, 0.2232, 0.6127], ["As", "2b", 0.5, 0.4294, 0.9163], ["S", "2a", 0, 0.0628, 0.6704], ["S", "2a", 0, 0.3145, 0.8452], ["S", "2a", 0, 0.3838, 0.5119], ["S", "2b", 0.5, 0.1324, 0.4167], ["S", "2b", 0.5, 0.1967, 0.0948], ["S", "2b", 0.5, 0.4496, 0.2571]], "relaxed_in": "r²SCAN+rVV10", "starting_structure": "a calculated one from the Materials Project"}, "values": {"powder_d_pm_per_V": 46.7, "largest_d_with_pump_and_harmonic_polarised_alike_pm_per_V": 83.7, "light_polarised_for_that_d": "at θ = 55° from z and φ = 0° from x", "d_pm_per_V": {"d31": 73.6, "d32": -13.7, "d33": -6.79}, "refractive_indices_for_light_polarised": {"along a": 3.85, "along b": 3.439, "along c": 2.797}, "miller_ratio_pm_per_V": 0.04}, "ground_state": {"method": "r²SCAN+rVV10", "program": "dft", "energy_above_hull_meV_per_atom": 20, "magnetic_order": "none"}, "notes_on_the_results": {"notes": ["The k-points, the basis and the real-space grids leave an error of up to about 26% of the largest entry of χ⁽²⁾. That is the program's own bound, whose part from the k-points was 2 to 25 times the true error in our tests."]}, "run_times": {"this_property": ["r²SCAN DFPT Raman tensors and χ⁽²⁾ with their ground state (20 atoms, 24 k-points, 576-point k-mesh for the field's response in a reduced basis): 42 min on 32 vCPUs (AMD EPYC).", "r²SCAN DFPT Raman tensors and χ⁽²⁾ with their ground state (20 atoms, 72 k-points, 576-point k-mesh for the field's response in a reduced basis): 65 min on 16 vCPUs (AMD EPYC).", "Together these used 40 vCPU-hours."]}}